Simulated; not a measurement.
{"formula": "V2MoGe", "space_group": "P4_2/mmc", "property": "electric field gradients and quadrupole couplings", "method": {"name": "r²SCAN", "program": "dft", "known_error": "In our tests on 74 crystals, 83 quadrupole couplings of various elements lay typically 10% from the measured ones, and within 25% four times in five, though small ones can be far off."}, "notes": ["The gradients are for atoms at rest. Vzz is the tensor's principal value of largest size. A coupling is the size of eQVzz/h, for the isotope's tabulated quadrupole moment Q (Stone, IAEA, INDC(NDS)-0833, 2021)."], "caution": "Some of these results are doubtful; see the notes after them.", "structure": {"cell": {"a": 4.765, "c": 4.893}, "sites": [["V", "4j", 0.2497, 0, 0], ["Mo", "2f", 0.5, 0.5, 0.25], ["Ge", "2c", 0, 0.5, 0]], "relaxed_in": "r²SCAN", "starting_structure": "a calculated one from the Open Quantum Materials Database"}, "values": {"sites": {"V": {"Vzz_1e21_V_per_m2": -1.16, "asymmetry": 0.31, "Vzz_axis": "at right angles to c", "isotope": "51V", "quadrupole_coupling_size_MHz": 1.46, "highest_NQR_line_MHz": 0.309}, "Mo": {"Vzz_1e21_V_per_m2": 4.51, "asymmetry": 0.0, "isotope": "95Mo", "quadrupole_coupling_size_MHz": 2.4, "highest_NQR_line_MHz": 0.72}, "Ge": {"Vzz_1e21_V_per_m2": 2.29, "asymmetry": 0.48, "isotope": "73Ge", "quadrupole_coupling_size_MHz": 10.8, "highest_NQR_line_MHz": 1.77}}}, "ground_state": {"method": "r²SCAN", "program": "dft", "energy_above_hull_meV_per_atom": 20, "magnetic_order": "none"}, "notes_on_the_results": {"notes": ["By Löwdin's projections, V's d orbitals hold 4.01 electrons, and dxy + dx²−y² − (dxz + dyz)/2 − dz² is +0.03, with z along the axis of Vzz. These counts move charge from anions to cations, so they compare only between sites with like neighbours, and to about 0.03 electron. A positive imbalance makes Vzz more positive, but uneven p orbitals, which aren't counted, often outweigh it.", "At Mo and Ge, a coarser mesh of k-points may change the gradient by up to a quarter, or by 0.04 × 10²¹ V/m² where it is small."]}, "run_times": {"this_property": ["r²SCAN single point with electric field gradients (8 atoms, 3,456 k-points): 8 s on 16 vCPUs (AMD EPYC).", "r²SCAN single point with electric field gradients (8 atoms, 1,694 k-points): 23 s on 4 vCPUs (AMD EPYC).", "r²SCAN single point (8 atoms, 768 k-points): 21 s on 4 vCPUs (AMD EPYC).", "Together these used 5.1 vCPU-minutes."]}}